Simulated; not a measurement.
{"formula": "Ba2Co(SeO3)2Cl2", "space_group": "Pnnm", "property": "refractive index and optical absorption", "method": {"name": "r²SCAN+U by independent particles, moved to HSE06's gap, without excitons, local fields, phonons or spin–orbit coupling", "program": "dft", "known_error": "We have no test on magnets, and in our tests on 54 other crystals with direct gaps over 1.2 eV, it missed the refractive index measured below the gap by 3% on average."}, "notes": ["In a magnet one shift for all transitions is crude, and those within an ion's own shell, which colour many such crystals, are missing.", "The onsets share the error of HSE06's gap. In our tests on 44 magnetic insulators of 3d metals, HSE06 missed the measured gap, mostly an edge of absorption, by 0.7 eV on average, and was usually too wide.", "The remaining notes are on the crystal's structure and ground state.", "In our tests on oxides, the gap in r²SCAN with a U missed measured ones by 0.5 eV on average, and was about as often too wide as too narrow.", "r²SCAN+U can choose the wrong magnetic order, or give one to a crystal that really has none."], "caution": "Some of these results are doubtful; see the notes after them.", "structure": {"cell": {"a": 6.781, "b": 12.687, "c": 5.398}, "sites": [["Ba", "4g", 0.2981, 0.269, 0], ["Co", "2a", 0, 0, 0], ["Se", "4g", 0.2459, 0.5728, 0], ["Cl", "4g", 0.3218, 0.897, 0], ["O", "4g", 0.0881, 0.6745, 0], ["O", "8h", 0.1005, 0.1086, 0.2599]], "relaxed_in": "r²SCAN+U (U = 2.3 eV on Co)", "starting_structure": "a measured one from the Crystallography Open Database"}, "values": {"refractive_index_at_long_wavelengths": 1.84, "electronic_permittivity": 3.37, "refractive_index_at_589_nm": 1.86, "refractive_index_at_589_nm_by_polarisation": {"along a": 1.89, "along b": 1.82, "along c": 1.89}, "birefringence_at_long_wavelengths": 0.068, "birefringence_at_589_nm": 0.074, "abbe_number": 42, "onset_of_direct_absorption_at_1_per_μm_eV": 5.24, "onset_above_band_gap_eV": 0.39, "onset_of_direct_absorption_at_10_per_μm_eV": 5.96, "direct_absorption_at_589_nm_per_μm": 0, "efficiency_of_an_ideal_solar_cell_0.5_μm_thick_by_direct_absorption_percent": 0.0}, "ground_state": {"method": "r²SCAN+U", "program": "dft", "energy_above_hull_meV_per_atom": 0, "magnetic_order": "antiferromagnetic"}, "notes_on_the_results": {"notes": ["Every transition is moved up by 1.13 eV, which makes the least direct gap 4.88 eV, as in HSE06. The band gap in HSE06 is 4.85 eV, and without phonons nothing is absorbed between the two.", "The transition across r²SCAN+U's least direct gap is forbidden or nearly so: its Kane energy 2|p|²/m is under 0.01 eV. The first transition at that point whose mean Kane energy is 1 eV or more lies 1.45 eV higher.", "Direct absorption that is under 1 per μm, but can still matter in a thick piece, begins at the least direct gap of 4.88 eV.", "Some polarisation reaches 1 per μm at 5.22 eV, but from 5.51 to 5.73 eV none does, and only at 5.74 eV do they all. By axis, it is first reached at 5.29 eV along a, 5.74 eV along b and 5.22 eV along c. In between, the strongest absorption falls back to 0.48 per μm, at 5.59 eV.", "Up to 12 eV, the mean ε₂, smoothed, has peaks of 4.1 at 7.5 eV, 3.5 at 8.9 eV and 4.4 at 11.5 eV.", "A weaker band lies below the main absorption, and the onset at 1 per μm may be either's."]}, "run_times": {"this_property": ["HSE06 single point with band energies (52 atoms, 8 k-points, bands at 6 k-points, spin-polarised): 4.5 min on 32 vCPUs (AMD EPYC).", "r²SCAN+U single point with independent-particle optics, 2 runs (52 atoms, 48 k-points, spin-polarised): 6.8 min (1 k-point for the optics, 159 empty bands) and 1.9 h (243 empty bands) on 16 vCPUs (AMD EPYC).", "Together these used 34 vCPU-hours."]}}